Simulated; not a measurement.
{"formula": "MnSeI", "space_group": "Pmmn", "property": "relaxed structure and formation energy", "method": {"name": "r²SCAN+rVV10", "program": "dft", "known_error": "On layered crystals in our tests, it missed measured formation enthalpies by 0.08 eV per atom and volumes by 1.9% on average. Its competing phases and elements may have used any of our builds. Put on one zero, their energies agreed within 0.13 meV per atom in nine of ten, but about one magnetic run in fifty ended in another state."}, "notes": ["A learned potential took the relaxation's first steps, and DFT finished it. No distortion of lower symmetry was looked for, except any that an order of spins or orbitals brings, so the crystal may be unstable against one.", "The values with spin–orbit coupling rest on a further run, with no atom moved and the spins started along c. All the others leave it out.", "The hull is built from a list of measured and predicted phases of these elements, in the same method. Most of those were relaxed by a learned potential and then loosely by DFT, which in a few left the potential's cell as it was.", "In our tests the cohesive energies of 22 transition metals missed by 0.4 eV per atom on average, and a compound carries its elements' errors in proportion.", "The states at the Fermi level are averaged over about 0.1 eV.", "Our list of phases has no other structure of this formula, so none was compared.", "Without a U, r²SCAN+rVV10 can turn an insulating oxide or halide with moments into a metal.", "r²SCAN+rVV10 can give a metal moments that are too large, or that the real one lacks, and can choose the wrong order.", "r²SCAN's large moments on Mn made several metals' volumes over 5% too large in our tests."], "caution": "Some of these results are doubtful; see the notes after them.", "values": {"formation_energy_eV_per_atom": -0.676, "energy_above_hull_meV_per_atom": 72, "cohesive_energy_eV_per_atom": 3.22, "band_gap_eV": 0.0, "states_at_fermi_level_per_eV_per_atom": 0.65, "unenhanced_sommerfeld_coefficient_mJ_per_K2_per_mol_of_atoms": 1.54, "density_g_per_cm3": 5.17, "volume_Å3_per_atom": 27.93, "magnetic_order": "ferromagnetic", "kind_of_order_is_decided_in_this_method": true, "net_moment_μB_per_formula_unit": 4.0, "formation_energy_with_spin_orbit_eV_per_atom": -0.671, "band_gap_with_spin_orbit_eV": 0.0, "states_at_fermi_level_with_spin_orbit_per_eV_per_atom": 0.66, "dimensions_of_bonding": 2, "is_polar": false, "nearest_neighbours_Å": {"Mn–Se": 2.56, "Mn–I": 2.74}, "neighbours": {"Mn": "4 Se (2 at 2.56 and 2 at 2.61 Å) and 2 I at 2.74 Å [MnSe₄I₂ octahedron, angles 85 to 95°]", "Se": "4 Mn (2 at 2.56 and 2 at 2.61 Å)", "I": "2 Mn at 2.74 Å (87° apart)"}, "shortest_distances_of_other_pairs_Å": {"Mn–Mn": 3.78}, "lowest_mixture_of_other_formulas": [{"formula": "MnI2", "space_group": "P-3m1", "share_of_atoms": 0.5, "formation_energy_eV_per_atom": -0.812, "structure_is_from": "the Materials Project"}, {"formula": "MnSe2", "space_group": "P-3m1", "share_of_atoms": 0.5, "formation_energy_eV_per_atom": -0.685, "structure_is_by_analogy": true}], "energy_above_that_mixture_meV_per_atom": 72}, "structure": {"origin_choice": 2, "cell": {"a": 3.781, "b": 5.168, "c": 8.576}, "sites": [["Mn", "2a", 0.25, 0.25, 0.1208], ["Se", "2b", 0.25, 0.75, 0.0806], ["I", "2b", 0.25, 0.75, 0.6475]], "relaxed_in": "r²SCAN+rVV10", "before_relaxation": {"source": "a calculated one from the Alexandria database", "space_group": "P2_1/m", "cell": {"a": 3.798, "b": 5.142, "c": 10.066, "beta": 100.37}, "sites": [["Mn", "2e", 0.1965, 0.25, 0.3873], ["Se", "2e", 0.7794, 0.25, 0.5616], ["I", "2e", 0.6005, 0.25, 0.1865]]}}, "notes_on_the_results": {"notes": ["The crystal's relaxation moved far from the starting structure.", "The crystal's relaxation began in space group P2_1/m with 6 atoms in the primitive cell, and ended within 0.03 Å of the higher symmetry of space group Pmmn.", "Through its 4 Se and 2 I, Mn shares edges with 6 Mn, and corners with 2 Mn (Mn–Se–Mn 165°).", "The strongest bonds, judged by their lengths, form layers, and the shortest contact between those is I–I at 4.08 Å.", "The formation energy is relative to antiferromagnetic δ-Mn (lower in r²SCAN+rVV10 than its usual form), trigonal Se and solid I₂.", "The MnSe₂ in the mixture lies 50 meV per atom below a measured form, which is in space group Pa-3 (COD 1010097)."]}, "run_times": {"relaxation_and_ground_state": ["The learned potential PET-OMat, first guess at the structure, which DFT may not use (6 atoms): 7 s on 4 vCPUs (Intel Xeon).", "r²SCAN+rVV10 single point, 5 runs (6 atoms, spin-polarised): from 16 s (48 k-points) to 29 s (192 k-points, light settings) on 4 vCPUs (Intel Xeon), summing to 2.0 min.", "r²SCAN+rVV10 single point, 15 runs (spin-polarised, light settings): from 7 s (6 atoms, 189 k-points) to 24 s (24 atoms, 48 k-points) on 16 vCPUs (Intel Xeon), summing to 2.8 min.", "r²SCAN+rVV10 relaxation, 8 runs (spin-polarised): from 12 s (6 atoms, 210 k-points, 6 steps) to 64 s (12 atoms, 128 k-points, 8 steps) on 16 vCPUs (Intel Xeon), summing to 5.0 min.", "r²SCAN+rVV10 single point with band energies, 2 runs (6 atoms, 504 k-points, spin-polarised): 15 s (bands at 4 k-points) and 17 s (bands at 244 k-points) on 16 vCPUs (Intel Xeon).", "r²SCAN+rVV10 single point with density of states (6 atoms, 120 k-points, 960-point k-mesh for the density of states, spin-polarised): 11 s on 16 vCPUs (Intel Xeon).", "r²SCAN+rVV10+SOC single point with density of states (6 atoms, 120 k-points, 960-point k-mesh for the density of states): 37 s on 16 vCPUs (Intel Xeon).", "Together these used 2.6 vCPU-hours."]}}